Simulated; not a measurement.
{"formula": "Ti4O7", "space_group": "P-1", "property": "relaxed structure and ground state", "method": {"name": "PBE+D3", "program": "dft", "in_general": "The crystal is relaxed with density functional theory in a plane-wave PAW code, using PBE+D3, with spin. That is PBE, a GGA functional, with the D3(BJ) correction for dispersion forces. DFT starts from a learned potential's guess (PET-MAD or PET-OMat) where that lies near the starting structure, and from the starting structure too where the guess goes far. A few collinear magnetic orders are tried wherever a moment survives, and the relaxation keeps the starting symmetry unless such an order lowers it. All this is at 0 K, for perfectly ordered crystals, without zero-point energy, spin–orbit coupling or a Hubbard U.", "caveats": ["The ground state's runs didn't search the filling of the open d or f shell, so a state of lower energy, perhaps with a gap, may have been missed."]}, "values": {"volume_Å3_per_atom": 10.51, "density_g_per_cm3": 4.36, "formation_energy_eV_per_atom": -3.005, "band_gap_eV": 0.0, "magnetic_order": "ferromagnetic", "net_spin_moment_μB_per_formula_unit": 0.81, "largest_atomic_spin_moment_μB": 0.26}, "structure": {"cell": {"a": 5.578, "b": 6.893, "c": 7.115, "alpha": 64.28, "beta": 71.3, "gamma": 75.24}, "sites": [["Ti", "2i", 0.1841, 0.0956, 0.2642], ["Ti", "2i", 0.1873, 0.0974, 0.761], ["Ti", "2i", 0.2837, 0.6228, 0.5932], ["Ti", "2i", 0.2853, 0.6325, 0.0829], ["O", "2i", 0.0263, 0.1747, 0.5184], ["O", "2i", 0.0865, 0.3853, 0.767], ["O", "2i", 0.1732, 0.7785, 0.7978], ["O", "2i", 0.2073, 0.9472, 0.0667], ["O", "2i", 0.3527, 0.3361, 0.0861], ["O", "2i", 0.388, 0.5333, 0.3478], ["O", "2i", 0.465, 0.8955, 0.373]], "relaxed_in": "PBE+D3", "starting_structure": "a measured one from the Crystallography Open Database", "before_relaxation": {"space_group": "P-1", "cell": {"a": 5.594, "b": 6.913, "c": 7.13, "alpha": 64.09, "beta": 70.98, "gamma": 75.32}, "sites": [["Ti", "2i", 0.1813, 0.0987, 0.2582], ["Ti", "2i", 0.1875, 0.1005, 0.7573], ["Ti", "2i", 0.2826, 0.6281, 0.5915], ["Ti", "2i", 0.2828, 0.6319, 0.0892], ["O", "2i", 0.0271, 0.1692, 0.5218], ["O", "2i", 0.0862, 0.3862, 0.7631], ["O", "2i", 0.1762, 0.7792, 0.8001], ["O", "2i", 0.2091, 0.9468, 0.0622], ["O", "2i", 0.3536, 0.3404, 0.083], ["O", "2i", 0.3915, 0.5318, 0.3456], ["O", "2i", 0.4602, 0.8956, 0.373]]}}, "measured": ["Measured at an unlisted temperature: a = 5.594 Å, b = 6.913 Å, c = 7.130 Å, α = 64.09°, β = 70.98° and γ = 75.32° (Hodeau and Marezio, Journal of Solid State Chemistry, 1979; COD 1008049). The relaxed volume is 0.5% smaller. In the measured cell, the relaxed fractional coordinates put every atom within 0.05 Å of its measured place."], "notes_on_the_results": {"notes": ["Relaxed Ti₄O₇: space group P-1, 22 atoms in the primitive cell, 10.51 Å³ per atom, 4.36 g/cm³", "Neighbours: Ti1, Ti2, Ti3 and Ti4 have 6 O at 1.86 to 2.17 Å [TiO₆ octahedron, uneven bonds, angles 77 to 104°]. O1, O3 and O4 have 4 Ti at 1.98 to 2.17 Å. O2, O5, O6 and O7 have 3 Ti at 1.86 to 2.10 Å. The shortest Ti–Ti distance is 2.82 Å.", "Formation energy: −3.005 eV per atom, from ω-Ti (space group P6/mmm; PBE+D3 puts this form 15 meV per atom lower than hcp Ti) and O₂ molecules.", "Magnetism: undecided, since the lowest states are too close to rank with confidence. One has opposed spins and no net moment, and the results here are for another, which is ferromagnetic, with a net moment of 0.81 μB per formula unit (μ₀M = 0.082 T). The moments within atomic spheres, whose radii are about 0.4 of each atom's shortest bond and so grow with it, are Ti1 0.06, Ti2 0.05, Ti3 0.18, Ti4 0.26 μB.", "No state is clearly lower than this one, of those found from 12 collinear starts. On the structure relaxed from parallel spins, rougher runs with fewer k-points give the states these energies in meV per magnetic atom, by the share of Ti4–Ti4 pairs that are opposed: none at 4.70 Å and all at 5.12 Å, −0.6; parallel, 0; all at 4.70 Å and none at 5.12 Å (0.3 μB on only half of the Ti), +2.0; all at 4.70 Å and all at 5.12 Å (0.2 μB on only half of the Ti), +3.7. With the full k-points, and relaxed only where that promised a gain, the best other state lies 0.8 meV per magnetic atom lower. That is within these runs' error, and here parallel spins are shown. The list leaves out the state without moments, which lies at +11.6. The atoms that count as magnetic here are half of the Ti.", "Band gap (PBE+D3): none, so it is a metal. The density of states at the Fermi level, averaged over about 0.1 eV, is 0.42 per eV per atom. Its spin polarisation is 30%, in favour of the majority spin."]}, "run_times": {"this_calculation": ["The learned potential PET-MAD, first guess at the structure, which DFT may not use (22 atoms): 12 s on 4 vCPUs (AMD EPYC).", "PBE+D3 single point, 2 runs (22 atoms): 7 s (96 k-points, light settings) and 20 s (36 k-points, spin-polarised) on 4 vCPUs (AMD EPYC).", "PBE+D3 single point, 21 runs: from 8 s (22 atoms, 96 k-points, spin-polarised, light settings) to 3.2 min (44 atoms, 252 k-points, spin-polarised) on 16 vCPUs, summing to 24 min.", "PBE+D3 relaxation, 3 runs: from 72 s (22 atoms, 175 k-points, 9 steps) to 15 min (44 atoms, 252 k-points, spin-polarised, 6 steps) on 16 vCPUs, summing to 21 min.", "PBE+D3 relaxation (44 atoms, 252 k-points, spin-polarised, 2 steps): 31 min on 32 vCPUs (AMD EPYC).", "PBE+D3 single point with band energies, 2 runs (22 atoms, 504 k-points, spin-polarised): 89 s (bands at 268 k-points) and 2.7 min (bands at 267 k-points) on 16 vCPUs.", "s-dftd3, D3 dispersion energies at several volumes (22 atoms): 2 s on 4 vCPUs (Intel Xeon).", "Together these used 30 vCPU-hours."]}}